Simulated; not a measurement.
{"formula": "ZrO2", "space_group": "Pca2_1", "property": "core-level binding energy in X-ray photoemission", "of": {"line": "Zr 3d5/2"}, "method": {"name": "HSE06 without the valence electrons' spin–orbit coupling, with a core electron taken out of one atom in a supercell of 48 atoms, and the valence electrons relaxed (ΔSCF)", "program": "dft", "known_error": "In our tests without moments, this calculation in HSE06 put 15 measured lines of elements past Ti too low by 0.4 to 2.8 eV, so only differences between one element's crystals should be set against measurements."}, "notes": ["The hole leaves the supercell charged. The DFT code adds 0.51 eV for its periodic images, with the electrons' permittivity of 4.9 to 5.2 that it gives in r²SCAN.", "Counted from the valence band's top, an energy tells as much of that top as of the atom's charge, and a spectrum that is counted from the Fermi level would lie higher.", "The energies are the calculation's own, with no measured line to set their scale. In the supercell, the DFT code's search for a lower state of the electrons was off. Satellites, vibrations and surfaces are left out.", "The remaining notes are on the crystal's structure and ground state.", "The gap in r²SCAN is typically 20 to 30% too narrow, by our tests."], "structure": {"cell": {"a": 5.287, "b": 5.073, "c": 5.098}, "sites": [["Zr", "4a", 0.0306, 0.2336, 0], ["O", "4a", 0.1342, 0.4323, 0.3582], ["O", "4a", 0.2294, 0.9637, 0.7512]], "relaxed_in": "r²SCAN", "starting_structure": "a calculated one from the Materials Project"}, "values": {"binding_energy_from_the_valence_band_top_eV": 178.1, "counted_from": "the valence band's top"}, "ground_state": {"method": "r²SCAN", "program": "dft", "energy_above_hull_meV_per_atom": 17, "magnetic_order": "none"}, "notes_on_the_results": {"notes": ["The same calculation in plain r²SCAN gives 179.98 eV. Part of that difference is the core's own, and alike in all of the element's crystals.", "The remaining notes are on the crystal's structure and ground state.", "The crystal lies 17 meV per atom above another structure of this formula, a measured one (COD 2300296) in space group P2_1/c."]}, "run_times": {"this_property": ["HSE06 single point (12 atoms, 32 k-points): 11 s on 16 vCPUs (AMD EPYC).", "r²SCAN DFPT permittivity and Born charges with their ground state (12 atoms, 72 k-points, further k-points of its own for the field's response): 13 s on 16 vCPUs (Intel Xeon).", "pydefect, image-charge correction: 3 s on 4 vCPUs (Intel Xeon).", "HSE06 ΔSCF core-level binding energy from a ground state and a spin-polarised core-hole run (48 atoms, 2×2×2 k-mesh): 14 min on 16 vCPUs (AMD EPYC).", "r²SCAN single point (12 atoms, 32 k-points): 6 s on 4 vCPUs (AMD EPYC).", "r²SCAN ΔSCF core-level binding energy from a ground state and a spin-polarised core-hole run (48 atoms, 2×2×2 k-mesh): 35 s on 16 vCPUs (AMD EPYC).", "Together these used 3.9 vCPU-hours."]}}